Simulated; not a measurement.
{"formula": "BaAl2Te4", "space_group": "P4/nbm", "property": "point defect", "of": {"defect": "Ba vacancy"}, "method": {"name": "HSE06 supercell at one k-point, with the atoms held where r²SCAN+rVV10 left them after a search in PBEsol, and corrected for its size", "program": "VASP 6.6.1, with our DFT code for the band gap and the permittivities, and pydefect 0.10.1 for the correction", "known_error": "This sort of defect wasn't checked systematically, but donors' levels deeper than 0.1 eV were 0.3 eV from measured ones on average, and anion vacancies' 0.5 eV; it binds localised holes less deeply than our study in r²SCAN, by up to 2 eV in the widest gaps."}, "notes": ["Charges from +2 to −2 were calculated, in a supercell of 56 atoms whose images lie 13.4 Å apart. There, at one mean-value k-point, away from Γ, VASP relaxed 17 defect structures with PBEsol, and then, with r²SCAN+rVV10, the best at each charge that the defect held. A relaxation stops, often at its first step in the second functional, once it is predicted to gain under 4 meV more in the first or 8 meV in the second, and that gain is counted. One that runs out of steps may have up to 50 meV left. The size correction (after Kumagai and Oba) uses a static permittivity of 8.7 to 10.6 by axis.", "Only the nearest neighbours are listed, so longer bonds may be left out.", "The remaining notes are on the crystal's structure and ground state.", "The gap in r²SCAN+rVV10 is typically 20 to 30% too narrow, by our tests.", "With spin–orbit coupling a gap in r²SCAN+rVV10 is usually too narrow, so it needn't be nearer the real one than the gap without."], "caution": "Some of these results are doubtful; see the notes after them.", "structure": {"origin_choice": 2, "cell": {"a": 8.551, "c": 6.709}, "sites": [["Ba", "2a", 0.25, 0.25, 0], ["Al", "2c", 0.75, 0.25, 0], ["Al", "2d", 0.75, 0.25, 0.5], ["Te", "8m", 0.0821, 0.9179, 0.2513]], "relaxed_in": "r²SCAN+rVV10", "starting_structure": "a measured one from the Crystallography Open Database"}, "values": {"host_band_gap_eV": 2.25, "stable_charges": [0, -2], "transition_levels": [{"charges": "0/-2", "above_valence_band_eV": 0.54, "below_conduction_band_eV": 1.71}]}, "ground_state": {"method": "r²SCAN+rVV10", "program": "our DFT code", "energy_above_hull_meV_per_atom": 0, "magnetic_order": "none"}, "notes_on_the_results": {"notes": ["VASP then ran HSE06 on three of the defect's structures and on the perfect cell, with the atoms held. Those are the states that were stable in r²SCAN or might become so, and the hybrid hasn't tested any other charge. The valence-band top is the perfect cell's highest level, moved by r²SCAN's step from its k-point to the true top, and the gap of 2.3 eV is HSE06's by our DFT code. These values leave out spin–orbit coupling, which narrows the ground state's gap by 0.24 eV.", "As the Fermi level rises through the gap, the defect's charge goes from 0 to −2. (0/−2) lies 0.54 eV above the valence-band top and 1.71 eV below the conduction-band bottom. It takes more than one electron at once (negative U), and there the charge −1 lies 0.11 eV higher. No positive state was found to be stable in the gap.", "Counting from the valence-band top, the study from r²SCAN+rVV10's energies, in the same gap, has (0/−1) unsettled at 0.25 eV; (−1/−2) at 0.71 eV. That study's energy at a charge of −1 isn't plain r²SCAN's, whose self-interaction tends to spread a carrier. The trapped hole's energy is taken from its orbital, as calculated in the same structure without that carrier.", "At a charge of −2, its 8 nearest Te (at first 3.60 Å away) move about 0.05 Å inwards, and its 4 nearest Al (at first 4.28 Å away) move about 0.05 Å inwards. At a charge of 0, one Te atom nearby moves 1.6 Å, and then has 2 Al at 2.77 Å and 1 Te at 2.88 Å.", "With self-interaction taken out, the study in r²SCAN traps a hole 0.71 eV from the valence-band top, at a charge of −1. Methods can differ by half an eV or more on such a carrier, even on one structure.", "At a charge of +2 at least one starting structure didn't settle, or rearranged the whole cell, and is left out. At a charge of 0 or above, the vacancy's holes can bond the anions around it in many ways. So further starting structures brought those anions together, or moved one towards the empty site. The most promising new structures, if any, were also relaxed in r²SCAN+rVV10, and count where it finds them clearly lower. A still lower one isn't ruled out."]}, "run_times": {"this_property": ["Our DFT code, r²SCAN single point, 2 runs (14 atoms): 11 s (24 k-points) and 13 s (72 k-points) on 4 vCPUs (AMD EPYC).", "Our DFT code, r²SCAN single point with band energies (14 atoms, 24 k-points, bands at 34 k-points): 9 s on 16 vCPUs (AMD EPYC).", "Our DFT code, r²SCAN single point with band energies, 2 runs (14 atoms): 11 s (54 k-points, bands at 4 k-points) and 12 s (24 k-points, bands at 11 k-points) on 4 vCPUs (AMD EPYC).", "Our DFT code, HSE06 single point with band energies (14 atoms, 36 k-points, bands at 1 k-point): 1.8 min on 16 vCPUs (Intel Xeon).", "Our DFT code, r²SCAN DFPT Γ-point phonons, permittivity and Born charges with their ground state (14 atoms, 36 k-points, further k-points of its own for the field's response): 14 min on 4 vCPUs (AMD EPYC 7R32).", "pydefect, finite-size charge corrections, 18 runs: 2 to 4 s each on 4 vCPUs, summing to 41 s.", "Its runs, timed or not, include those on the perfect crystal, and the semilocal search for the defect's structures."]}}